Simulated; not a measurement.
{"formula": "C16H14BrCuN2O", "space_group": "P-1", "property": "Bader charges", "method": {"name": "r²SCAN+rVV10, with Bader's analysis of the density", "program": "our DFT code", "known_error": "In our tests on over 100 crystals, our DFT code's and VASP's mean charges of an element differed by 0.01 e in the median, and by about 0.3 e at most, in perchlorates, where our DFT code's match a calculation with all the electrons."}, "notes": ["Sites are numbered by element in the order of the structure's list, and are given only where an element's atoms differ by 0.05 e or more.", "A Bader charge is not an oxidation state: in a salt it's usually smaller, and in an alloy it also counts how the atoms share the space.", "Our own script averages the atoms' charges, and gives any maximum of the density on a bond between two like atoms of a non-metal or metalloid to those atoms.", "The remaining notes are on the crystal's structure and ground state.", "r²SCAN binds monovalent Cu in oxides too weakly against divalent Cu and the metal, by about 0.1 eV for each Cu atom in our test against measurement. So it makes Cu₂O unstable against CuO and Cu, though the real one is stable. r²SCAN binds monovalent Cu in halides too weakly against divalent Cu and the metal, by 0.3 to 0.5 eV for each Cu atom in our tests against measurement. So it makes the real CuCl, CuBr and CuI unstable, and halides with less Cu too stable.", "r²SCAN+rVV10 puts Cu's and Ag's filled d levels too high, so such a compound's gap is typically 0.6 to 1.1 eV too narrow, and can close."], "structure": {"cell": {"a": 8.474, "b": 9.137, "c": 10.123, "alpha": 90.68, "beta": 97.64, "gamma": 114.71}, "sites": [["N", "2i", 0.1562, 0.4238, 0.0158], ["N", "2i", 0.3008, 0.652, 0.7469], ["H", "2i", 0.0046, 0.3159, 0.1646], ["H", "2i", 0.0783, 0.7792, 1.0014], ["H", "2i", 0.0728, 0.0803, 0.8539], ["H", "2i", 0.0973, 0.1452, 0.6916], ["H", "2i", 0.1028, 0.2015, 0.0962], ["H", "2i", 0.1646, -0.0053, 0.7462], ["H", "2i", 0.1848, 0.8288, 0.3869], ["H", "2i", 0.2868, 0.0902, 0.5188], ["H", "2i", 0.3268, 0.8088, 0.1947], ["H", "2i", 0.3275, 0.4407, 0.2755], ["H", "2i", 0.3478, 0.1456, 0.0245], ["H", "2i", 0.3696, 0.3525, 0.6467], ["H", "2i", 0.4322, 0.9469, 0.8714], ["H", "2i", 0.4668, 0.6661, 0.544], ["Cu", "2i", 0.1033, 0.5335, 0.6109], ["C", "2i", 0.0391, 0.2823, 0.0724], ["C", "2i", 0.1328, 0.4609, 0.8871], ["C", "2i", 0.1591, 0.1075, 0.7777], ["C", "2i", 0.2897, 0.9355, 0.3588], ["C", "2i", 0.2946, 0.6067, 0.8679], ["C", "2i", 0.3216, 0.5326, 0.0811], ["C", "2i", 0.3394, 0.2351, 0.8296], ["C", "2i", 0.3473, 0.0825, 0.4327], ["C", "2i", 0.3694, 0.9246, 0.2496], ["C", "2i", 0.3972, 0.5301, 0.2098], ["C", "2i", 0.4108, 0.6493, 0.9945], ["C", "2i", 0.4189, 0.2357, 0.9597], ["C", "2i", 0.4329, 0.3522, 0.7471], ["C", "2i", 0.4409, 0.7912, 0.7146], ["C", "2i", 0.4838, 0.2188, 0.398], ["C", "2i", 0.4967, 0.9393, 0.7877], ["O", "2i", 0.0044, 0.391, 0.8006], ["Br", "2i", 0.0825, 0.3294, 0.4525]], "relaxed_in": "r²SCAN+rVV10", "starting_structure": "a measured one from the Crystallography Open Database"}, "values": {"mean_charges_e": {"N": -1.32, "H": 0.06, "Cu": 0.66, "C": 0.18, "O": -1.21, "Br": -0.57}, "charges_of_unlike_sites_e": {"H1": 0.08, "H2": 0.07, "H3": 0.01, "H4": 0.05, "H5": 0.04, "H6": 0.03, "H7": 0.09, "H8": 0.06, "H9": 0.07, "H10": 0.09, "H11": 0.06, "H12": 0.07, "H13": 0.04, "H14": 0.06, "C1": 0.33, "C2": 1.49, "C3": -0.02, "C4": -0.02, "C5": 0.65, "C6": 0.34, "C7": 0.01, "C8": -0.02, "C9": -0.03, "C10": 0.01, "C11": -0.02, "C12": -0.03, "C13": -0.04, "C14": 0.35, "C15": -0.03, "C16": -0.04}, "mean_basin_volumes_Å3": {"N": 11.6, "H": 6.7, "Cu": 14.7, "C": 10.0, "O": 16.4, "Br": 37.4}}, "ground_state": {"method": "r²SCAN+rVV10", "program": "our DFT code", "energy_above_hull_meV_per_atom": 196, "magnetic_order": "none"}, "run_times": {"this_property": ["Our DFT code, r²SCAN+rVV10 single point with Bader charges (70 atoms, 60 k-points): 34 s on 16 vCPUs (AMD EPYC)."]}}